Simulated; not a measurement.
{"formula": "LiAgSb2Se4", "space_group": "P2/m", "property": "Mössbauer parameters", "of": {"nucleus": "121Sb"}, "method": {"name": "r²SCAN", "program": "dft", "known_error": "In our tests its isomer shifts missed 16 measured ones by 0.5 mm/s on average, and its quadrupole couplings missed 83 measured ones of various elements, three of them Sb's, by 10% in the median."}, "notes": ["The parameters are for atoms at rest. Velocities are for the γ ray of 37.13 keV. The coupling is eQVzz, for the ground level's tabulated quadrupole moment Q of −543 mb (Stone, IAEA, INDC(NDS)-0833, 2021). A site's number counts its element's sites in the structure's order.", "The isomer shift is against InSb, from the density at the nucleus by a straight line that is fitted to the measured shifts of 16 sites. In our tests that line put InSb itself at +0.47 mm/s, and not at zero. How well it ranks similar crystals hasn't been tested.", "Spin–orbit coupling is left out, which can move the gradients at and beside Sb. In our tests it moved some heavy elements' by next to nothing, and Bi's in Bi₂Se₃ by over half.", "The remaining notes are on the crystal's structure and ground state.", "r²SCAN puts Cu's and Ag's filled d levels too high, so such a compound's gap is typically 0.6 to 1.1 eV too narrow, and can close."], "structure": {"cell": {"a": 7.004, "b": 4.071, "c": 7.05, "beta": 109.84}, "sites": [["Li", "1a", 0, 0, 0], ["Ag", "1f", 0, 0.5, 0.5], ["Sb", "1e", 0.5, 0.5, 0], ["Sb", "1g", 0.5, 0, 0.5], ["Se", "2m", 0.2448, 0, 0.7485], ["Se", "2n", 0.2452, 0.5, 0.2464]], "relaxed_in": "r²SCAN", "starting_structure": "a calculated one from the Alexandria database"}, "values": {"sites": {"Sb1": {"isomer_shift_mm_per_s": -7.68, "quadrupole_coupling_mm_per_s": -0.52, "Vzz_1e21_V_per_m2": 1.18, "asymmetry": 0.59, "Vzz_axis": "at 52° to its shortest bond (to Se)"}, "Sb2": {"isomer_shift_mm_per_s": -8.28, "quadrupole_coupling_mm_per_s": -0.4, "Vzz_1e21_V_per_m2": 0.9, "asymmetry": 0.55, "Vzz_axis": "at 48° to its shortest bond (to Se)"}}, "mean_isomer_shift_mm_per_s": -7.98}, "ground_state": {"method": "r²SCAN", "program": "dft", "energy_above_hull_meV_per_atom": 27, "magnetic_order": "none"}, "notes_on_the_results": {"notes": ["By Löwdin's projections, Sb1's valence shell holds 1.94 s and 2.44 p electrons, of which the p orbital along the axis of Vzz holds 0.80 electrons, and the two across it 0.82 each on average; Sb2's valence shell holds 1.96 s and 2.36 p electrons, of which the p orbital along the axis of Vzz holds 0.78 electrons, and the two across it 0.79 each on average. These counts move charge from anions to cations, so they compare only between sites with like neighbours, and to about 0.03 electron. In our tests an imbalance of under 0.2 electron followed the gradient poorly. In a few test crystals an s electron was worth about −19 mm/s of shift, and a p electron +1."]}, "run_times": {"this_property": ["r²SCAN single point with electric field gradients (8 atoms, 224 k-points): 17 s on 4 vCPUs (Intel Xeon).", "r²SCAN single point (8 atoms, 224 k-points): 23 s on 4 vCPUs (Intel Xeon).", "Together these used 2.7 vCPU-minutes."]}}